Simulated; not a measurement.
{"formula": "SrB4O6F2", "space_group": "P-1", "property": "infrared spectrum", "method": {"name": "r²SCAN, from the harmonic vibrations at Γ and the Born charges", "program": "dft", "known_error": "In our tests of r²SCAN on 200 measured infrared and Raman lines of 41 crystals, half of the frequencies were within 1.6% and nine in ten within 7%, soft ones worst, but no intensity was compared with a measurement."}, "notes": ["By symmetry, the optical modes are 39Ag, seen in Raman spectra alone; and 36Au, seen in infrared spectra alone.", "Only a few kinds of bond are examined in naming a mode's motion, so it may also stretch others.", "The lines are at their harmonic, transverse frequencies. Stability away from Γ wasn't calculated. Intensities are areas, averaged over directions and for a mole of the formula as it's written. A relative one has the largest as 100, and is null where symmetry forbids the line. Only the main shares of the kinetic energy are given.", "The remaining notes are on the crystal's structure and ground state.", "The gap in r²SCAN is typically 20 to 30% too narrow, by our tests."], "values": {"infrared_active_lines": 36, "strongest_line_cm-1": 1103, "its_intensity_km_per_mol": 2136, "total_intensity_km_per_mol": 10376, "highest_polar_longitudinal_frequency_cm-1": 1515, "lines": [{"frequency_cm-1": 33, "symmetry": "Ag", "relative_intensity": null, "raman_active": true, "kinetic_energy": "O 38%, Sr 35%, B 17%"}, {"frequency_cm-1": 45, "symmetry": "Ag", "relative_intensity": null, "raman_active": true, "kinetic_energy": "O 43%, Sr 36%, B 16%"}, {"frequency_cm-1": 70, "symmetry": "Ag", "relative_intensity": null, "raman_active": true, "kinetic_energy": "O 31%, Sr 30%, F 21%"}, {"frequency_cm-1": 92, "symmetry": "Au", "relative_intensity": 0, "raman_active": false, "kinetic_energy": "F 50%, O 37%"}, {"frequency_cm-1": 99, "symmetry": "Ag", "relative_intensity": null, "raman_active": true, "kinetic_energy": "F 51%, O 40%"}, {"frequency_cm-1": 100, "symmetry": "Au", "relative_intensity": 0, "raman_active": false, "kinetic_energy": "F 51%, O 40%"}, {"frequency_cm-1": 100, "symmetry": "Ag", "relative_intensity": null, "raman_active": true, "kinetic_energy": "F 45%, O 39%"}, {"frequency_cm-1": 114, "symmetry": "Ag", "relative_intensity": null, "raman_active": true, "kinetic_energy": "O 47%, F 37%"}, {"frequency_cm-1": 124, "symmetry": "Au", "relative_intensity": 0, "raman_active": false, "kinetic_energy": "O 48%, F 38%"}, {"frequency_cm-1": 136, "symmetry": "Au", "relative_intensity": 3, "raman_active": false, "kinetic_energy": "Sr 40%, F 29%, O 26%"}, {"frequency_cm-1": 147, "symmetry": "Ag", "relative_intensity": null, "raman_active": true, "kinetic_energy": "F 50%, Sr 24%, O 24%"}, {"frequency_cm-1": 155, "symmetry": "Au", "relative_intensity": 4, "raman_active": false, "kinetic_energy": "Sr 41%, O 28%, F 25%"}, {"frequency_cm-1": 160, "symmetry": "Ag", "relative_intensity": null, "raman_active": true, "kinetic_energy": "Sr 51%, O 28%, F 16%"}, {"frequency_cm-1": 167, "symmetry": "Ag", "relative_intensity": null, "raman_active": true, "kinetic_energy": "Sr 44%, O 30%, F 17%"}, {"frequency_cm-1": 179, "symmetry": "Au", "relative_intensity": 4, "raman_active": false, "kinetic_energy": "Sr 44%, O 35%"}, {"frequency_cm-1": 183, "symmetry": "Au", "relative_intensity": 3, "raman_active": false, "kinetic_energy": "Sr 38%, O 36%, F 18%"}, {"frequency_cm-1": 189, "symmetry": "Ag", "relative_intensity": null, "raman_active": true, "kinetic_energy": "O 41%, Sr 41%"}, {"frequency_cm-1": 196, "symmetry": "Ag", "relative_intensity": null, "raman_active": true, "kinetic_energy": "O 71%, Sr 18%"}, {"frequency_cm-1": 199, "symmetry": "Au", "relative_intensity": 2, "raman_active": false, "kinetic_energy": "O 71%, Sr 19%"}, {"frequency_cm-1": 302, "symmetry": "Au", "relative_intensity": 0, "raman_active": false, "kinetic_energy": "F 54%, O 37%"}, {"frequency_cm-1": 303, "symmetry": "Ag", "relative_intensity": null, "raman_active": true, "kinetic_energy": "F 58%, O 34%"}, {"frequency_cm-1": 315, "symmetry": "Au", "relative_intensity": 0, "raman_active": false, "kinetic_energy": "O 63%, F 26%"}, {"frequency_cm-1": 316, "symmetry": "Ag", "relative_intensity": null, "raman_active": true, "kinetic_energy": "O 65%, F 25%"}, {"frequency_cm-1": 330, "symmetry": "Ag", "relative_intensity": null, "raman_active": true, "kinetic_energy": "O 62%, F 27%"}, {"frequency_cm-1": 335, "symmetry": "Au", "relative_intensity": 0, "raman_active": false, "kinetic_energy": "O 62%, F 26%"}, {"frequency_cm-1": 396, "symmetry": "Ag", "relative_intensity": null, "raman_active": true, "kinetic_energy": "O 65%, F 22%"}, {"frequency_cm-1": 396, "symmetry": "Au", "relative_intensity": 0, "raman_active": false, "kinetic_energy": "O 64%, F 23%"}, {"frequency_cm-1": 437, "symmetry": "Ag", "relative_intensity": null, "raman_active": true, "kinetic_energy": "O 77%"}, {"frequency_cm-1": 437, "symmetry": "Au", "relative_intensity": 0, "raman_active": false, "kinetic_energy": "O 78%"}, {"frequency_cm-1": 457, "symmetry": "Au", "relative_intensity": 0, "raman_active": false, "kinetic_energy": "O 77%, B 15%"}, {"frequency_cm-1": 458, "symmetry": "Ag", "relative_intensity": null, "raman_active": true, "kinetic_energy": "O 77%, B 16%"}, {"frequency_cm-1": 469, "symmetry": "Ag", "relative_intensity": null, "raman_active": true, "kinetic_energy": "O 66%, F 23%"}, {"frequency_cm-1": 470, "symmetry": "Au", "relative_intensity": 0, "raman_active": false, "kinetic_energy": "O 66%, F 21%"}, {"frequency_cm-1": 545, "symmetry": "Ag", "relative_intensity": null, "raman_active": true, "kinetic_energy": "F 49%, O 42%"}, {"frequency_cm-1": 546, "symmetry": "Au", "relative_intensity": 3, "raman_active": false, "kinetic_energy": "F 49%, O 42%"}, {"frequency_cm-1": 567, "symmetry": "Au", "relative_intensity": 1, "raman_active": false, "kinetic_energy": "F 48%, O 39%"}, {"frequency_cm-1": 569, "symmetry": "Ag", "relative_intensity": null, "raman_active": true, "kinetic_energy": "F 48%, O 40%"}, {"frequency_cm-1": 610, "symmetry": "Au", "relative_intensity": 4, "raman_active": false, "kinetic_energy": "O 56%, B 40%"}, {"frequency_cm-1": 611, "symmetry": "Ag", "relative_intensity": null, "raman_active": true, "kinetic_energy": "O 53%, B 43%"}, {"frequency_cm-1": 625, "symmetry": "Ag", "relative_intensity": null, "raman_active": true, "kinetic_energy": "O 59%, B 37%"}, {"frequency_cm-1": 625, "symmetry": "Au", "relative_intensity": 4, "raman_active": false, "kinetic_energy": "O 57%, B 39%"}, {"frequency_cm-1": 644, "symmetry": "Au", "relative_intensity": 1, "raman_active": false, "kinetic_energy": "O 67%, B 21%"}, {"frequency_cm-1": 646, "symmetry": "Ag", "relative_intensity": null, "raman_active": true, "kinetic_energy": "O 66%, B 21%"}, {"frequency_cm-1": 691, "symmetry": "Au", "relative_intensity": 5, "raman_active": false, "kinetic_energy": "B 66%, O 32%"}, {"frequency_cm-1": 695, "symmetry": "Ag", "relative_intensity": null, "raman_active": true, "kinetic_energy": "B 64%, O 34%"}, {"frequency_cm-1": 706, "symmetry": "Au", "relative_intensity": 4, "raman_active": false, "kinetic_energy": "B 63%, O 35%"}, {"frequency_cm-1": 711, "symmetry": "Ag", "relative_intensity": null, "raman_active": true, "kinetic_energy": "B 65%, O 30%"}, {"frequency_cm-1": 748, "symmetry": "Au", "relative_intensity": 13, "raman_active": false, "kinetic_energy": "O 65%, B 25%"}, {"frequency_cm-1": 756, "symmetry": "Ag", "relative_intensity": null, "raman_active": true, "kinetic_energy": "O 76%, B 17%"}, {"frequency_cm-1": 789, "symmetry": "Au", "relative_intensity": 18, "raman_active": false, "kinetic_energy": "O 61%, B 31%"}, {"frequency_cm-1": 797, "symmetry": "Ag", "relative_intensity": null, "raman_active": true, "kinetic_energy": "O 57%, B 36%"}, {"frequency_cm-1": 845, "symmetry": "Ag", "relative_intensity": null, "raman_active": true, "kinetic_energy": "B 48%, O 40%"}, {"frequency_cm-1": 868, "symmetry": "Au", "relative_intensity": 14, "raman_active": false, "kinetic_energy": "B 47%, O 44%"}, {"frequency_cm-1": 899, "symmetry": "Au", "relative_intensity": 34, "raman_active": false, "kinetic_energy": "B 53%, O 45%"}, {"frequency_cm-1": 907, "symmetry": "Ag", "relative_intensity": null, "raman_active": true, "kinetic_energy": "B 62%, O 36%", "motion": "stretches B–O"}, {"frequency_cm-1": 934, "symmetry": "Au", "relative_intensity": 17, "raman_active": false, "kinetic_energy": "O 53%, B 47%", "motion": "stretches B–O"}, {"frequency_cm-1": 945, "symmetry": "Ag", "relative_intensity": null, "raman_active": true, "kinetic_energy": "O 61%, B 39%", "motion": "stretches B–O"}, {"frequency_cm-1": 967, "symmetry": "Ag", "relative_intensity": null, "raman_active": true, "kinetic_energy": "B 66%, O 31%", "motion": "stretches B–O and B–F"}, {"frequency_cm-1": 978, "symmetry": "Au", "relative_intensity": 7, "raman_active": false, "kinetic_energy": "B 64%, O 30%"}, {"frequency_cm-1": 990, "symmetry": "Au", "relative_intensity": 39, "raman_active": false, "kinetic_energy": "B 59%, O 41%", "motion": "stretches B–O"}, {"frequency_cm-1": 990, "symmetry": "Ag", "relative_intensity": null, "raman_active": true, "kinetic_energy": "B 60%, O 40%", "motion": "stretches B–O"}, {"frequency_cm-1": 1054, "symmetry": "Au", "relative_intensity": 54, "raman_active": false, "kinetic_energy": "O 50%, B 50%", "motion": "stretches B–O"}, {"frequency_cm-1": 1059, "symmetry": "Ag", "relative_intensity": null, "raman_active": true, "kinetic_energy": "B 51%, O 49%", "motion": "stretches B–O"}, {"frequency_cm-1": 1103, "symmetry": "Au", "relative_intensity": 100, "raman_active": false, "kinetic_energy": "O 56%, B 44%", "motion": "stretches B–O"}, {"frequency_cm-1": 1103, "symmetry": "Ag", "relative_intensity": null, "raman_active": true, "kinetic_energy": "O 57%, B 43%", "motion": "stretches B–O"}, {"frequency_cm-1": 1160, "symmetry": "Au", "relative_intensity": 4, "raman_active": false, "kinetic_energy": "B 73%, O 26%", "motion": "stretches B–O"}, {"frequency_cm-1": 1163, "symmetry": "Ag", "relative_intensity": null, "raman_active": true, "kinetic_energy": "B 73%, O 26%", "motion": "stretches B–O"}, {"frequency_cm-1": 1310, "symmetry": "Ag", "relative_intensity": null, "raman_active": true, "kinetic_energy": "B 59%, O 41%", "motion": "stretches B–O"}, {"frequency_cm-1": 1314, "symmetry": "Au", "relative_intensity": 49, "raman_active": false, "kinetic_energy": "B 60%, O 40%", "motion": "stretches B–O"}, {"frequency_cm-1": 1375, "symmetry": "Au", "relative_intensity": 13, "raman_active": false, "kinetic_energy": "B 73%, O 27%", "motion": "stretches B–O"}, {"frequency_cm-1": 1382, "symmetry": "Ag", "relative_intensity": null, "raman_active": true, "kinetic_energy": "B 73%, O 27%", "motion": "stretches B–O"}, {"frequency_cm-1": 1400, "symmetry": "Ag", "relative_intensity": null, "raman_active": true, "kinetic_energy": "B 76%, O 24%", "motion": "stretches B–O"}, {"frequency_cm-1": 1404, "symmetry": "Au", "relative_intensity": 73, "raman_active": false, "kinetic_energy": "B 76%, O 24%", "motion": "stretches B–O"}, {"frequency_cm-1": 1442, "symmetry": "Au", "relative_intensity": 11, "raman_active": false, "kinetic_energy": "B 68%, O 32%", "motion": "stretches B–O"}, {"frequency_cm-1": 1445, "symmetry": "Ag", "relative_intensity": null, "raman_active": true, "kinetic_energy": "B 68%, O 32%", "motion": "stretches B–O"}]}, "structure": {"cell": {"a": 6.485, "b": 6.56, "c": 9.236, "alpha": 68.4, "beta": 77.26, "gamma": 60.6}, "sites": [["Sr", "2i", 0.2064, 0.1218, 0.2667], ["B", "2i", 0.1245, 0.2281, 0.7298], ["B", "2i", 0.3178, 0.5959, 0.2801], ["B", "2i", 0.2897, 0.4318, 0.8282], ["B", "2i", 0.3492, 0.8073, 0.6997], ["O", "2i", 0.0837, 0.762, 0.2966], ["O", "2i", 0.1142, 0.4238, 0.7556], ["O", "2i", 0.2243, 0.6831, 0.8093], ["O", "2i", 0.3286, 0.0196, 0.7294], ["O", "2i", 0.3937, 0.3515, 0.3146], ["O", "2i", 0.4688, 0.6987, 0.2307], ["F", "2i", 0.2545, 0.892, 0.5452], ["F", "2i", 0.279, 0.3021, -0.008]], "relaxed_in": "r²SCAN", "starting_structure": "a calculated one from the Open Quantum Materials Database"}, "ground_state": {"method": "r²SCAN", "program": "dft", "energy_above_hull_meV_per_atom": 4, "magnetic_order": "none"}, "notes_on_the_results": {"notes": ["The Born charges, as means over directions and each element's atoms, are 2.50 for Sr, 2.29 for B, −1.58 for O and −1.08 for F. A line's dipole needn't follow from the mean Born charges, since their principal values run from 0.71 to 2.96 for B, from −2.86 to −0.56 for O and from −1.94 to −0.59 for F."]}, "run_times": {"this_property": ["r²SCAN DFPT Γ-point phonons, permittivity and Born charges with their ground state (26 atoms, 32 k-points, further k-points of its own for the field's response): 44 s on 16 vCPUs (AMD EPYC)."]}}